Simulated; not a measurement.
{"formula": "Sb2Se", "space_group": "Cmm2", "property": "electric field gradients and quadrupole couplings", "method": {"name": "r²SCAN+rVV10", "program": "dft", "known_error": "In our tests on 74 crystals, 83 quadrupole couplings of various elements lay typically 10% from the measured ones, and within 25% four times in five, though small ones can be far off."}, "notes": ["The gradients are for atoms at rest. Vzz is the tensor's principal value of largest size. A coupling is the size of eQVzz/h, for the isotope's tabulated quadrupole moment Q (Stone, IAEA, INDC(NDS)-0833, 2021). A site's number counts its element's sites in the structure's order.", "Spin–orbit coupling is left out, which can move the gradients at and beside Sb. In our tests it moved some heavy elements' by next to nothing, and Bi's in Bi₂Se₃ by over half."], "caution": "Some of these results are doubtful; see the notes after them.", "structure": {"cell": {"a": 4.166, "b": 13.594, "c": 5.977}, "sites": [["Sb", "2a", 0, 0, 0], ["Sb", "2a", 0, 0, 0.4943], ["Sb", "4e", 0, 0.3357, 0.536], ["Se", "4e", 0, 0.354, 0.9873]], "relaxed_in": "r²SCAN+rVV10", "starting_structure": "a calculated one from the Alexandria database"}, "values": {"sites": {"Sb1": {"Vzz_1e21_V_per_m2": -26.5, "asymmetry": 0.02, "Vzz_axis": "along c (towards a neighbouring Sb)", "isotope": "121Sb", "quadrupole_coupling_size_MHz": 348, "highest_NQR_line_MHz": 104}, "Sb2": {"Vzz_1e21_V_per_m2": 4.57, "asymmetry": 0.63, "Vzz_axis": "along b", "isotope": "121Sb", "quadrupole_coupling_size_MHz": 60.1, "highest_NQR_line_MHz": 16.9}, "Sb3": {"Vzz_1e21_V_per_m2": 20.2, "asymmetry": 0.31, "Vzz_axis": "towards a neighbouring Se", "isotope": "121Sb", "quadrupole_coupling_size_MHz": 265, "highest_NQR_line_MHz": 78.0}, "Se": {"Vzz_1e21_V_per_m2": 17.7, "asymmetry": 0.24}}}, "ground_state": {"method": "r²SCAN+rVV10", "program": "dft", "energy_above_hull_meV_per_atom": 88, "magnetic_order": "none"}, "notes_on_the_results": {"notes": ["At Sb2, a coarser mesh of k-points changes the gradient by 6%.", "By Löwdin's projections, Sb1's p orbital along the axis of Vzz holds 1.04 electrons, and the two across it 0.83 each on average; Sb2's p orbital along the axis of Vzz holds 1.05 electrons, and the two across it 1.08 each on average; Sb3's p orbital along the axis of Vzz holds 0.86 electrons, and the two across it 1.07 each on average. These counts move charge from anions to cations, so they compare only between sites with like neighbours, and to about 0.03 electron. In our tests such counts followed large changes of a gradient, but not always those of about 10%.", "At Se, a coarser mesh of k-points may change the gradient by up to a quarter, or by 0.04 × 10²¹ V/m² where it is small.", "The remaining notes are on the crystal's structure and ground state.", "Another structure of this formula, one built by analogy with a form of Sb₂Te, in space group P-3m1, whose strongest bonds, judged by their lengths, form layers, lies 66 meV per atom below the crystal."]}, "run_times": {"this_property": ["r²SCAN+rVV10 single point with electric field gradients, 2 runs (6 atoms): 15 s (1,050 k-points) and 30 s (2,240 k-points) on 16 vCPUs.", "r²SCAN+rVV10 single point (6 atoms, 540 k-points): 36 s on 4 vCPUs (AMD EPYC).", "Together these used 14 vCPU-minutes."]}}